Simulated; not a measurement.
{"material": "amorphous SiO₂/largely crystalline HfO₂ with an oxide layer of 75% Sr and 25% Sn", "family": "dipole layers between amorphous silica and largely crystalline hafnia", "design": {"dopant": "Sr", "codopant": "Sn", "share": 25}, "added_cations_1e14_per_cm2": {"Sn": 1.81, "Sr": 5.44}, "method": "Learned potentials made this structure. NEP89 quenched the two films, and PET-MAD relaxed them, and then, with every mass set to 25 u, melted the middle of the stack at 5000 K, held it at 3200 K for 4.5 ps, cooled it to 1400 K in 9 ps and then to 100 K, and relaxed it. r²SCAN at 500 eV (PAW, Γ point, dipole correction) then relaxed it for up to 12 steps, towards 0.12 eV/Å. Atoms tagged 0 stayed where the potentials put them, and those tagged 2 moved as one body. The undoped stacks' and crystalline oxides' values were calculated beforehand in the DFT code, with the same PAW files. A threshold shift is the vacuum step of a blank, which is the same stack with a layer of HfO₂, less this stack's.", "check_against_measurements": "This method missed its check: for six elements, differences between mean shifts were 0.32 V off, where 0.25 was allowed and predicting no change gives 0.44. That supports a large change's direction, and not its size. The other quantities are unchecked. No measured shift was compared for Sn. Measured with Sr alone, in other stacks: the most negative of five caps of unknown dose (Kirsch et al., Applied Physics Letters, 2008), whose shifts were 0.25 to 0.6 V in size (Sivasubramani et al., VLSI Symposium 2007).", "limits": "There is no silicon channel, gate metal or fixed charge, and the layer was put at the interface by hand. The potentials have no explicit long-range electrostatics. PET-MAD's energies favour large dipoles more than r²SCAN's do, so it probably exaggerates differences between layers. The slab's free faces can set its gap. The melt's height is fixed by an assumed volume for each oxide, which the added thickness mostly repeats.", "note": "This is one small glass. Its step scatters from glass to glass by 0.6 to 1.2 V, depending on the layer, so only the mean of many is a prediction. A state's shares are as the DFT code divides it among the atoms, and another division would give other shares.", "zero_of_the_shifts": "The blank only adds HfO₂ to HfO₂, which should shift nothing, yet its vacuum step lies 0.26 ± 0.05 V from that of the stack with no layer, for an unknown cause. So the zero of these shifts is unsure by about that much, and those from the blank were mostly more negative than the measured ones.", "threshold_shift_of_all_cells_V": {"mean": -0.89, "standard_error": 0.088, "cells": 121, "mean_from_the_stack_with_no_layer": -0.623}, "r2SCAN": {"vacuum_step_hafnia_less_silica_eV": 0.751, "slab_gap_eV": 3.221, "highest_filled_state_shares": {"O": 0.95, "Si": 0.0, "Hf": 0.04, "Sn": 0.0, "Sr": 0.0}, "lowest_empty_state_shares": {"O": 0.63, "Si": 0.1, "Hf": 0.02, "Sn": 0.12, "Sr": 0.13}, "threshold_shift_V": -2.695, "largest_force_left_eV_per_angstrom": 0.091, "dopants": {"Sn": {"effective_coordination_number": 5.2, "oxygen_bond_angstrom": 2.023, "share_of_its_oxygens_on_Si": 0.73, "share_of_its_oxygens_on_Hf": 0.18}, "Sr": {"effective_coordination_number": 4.7, "oxygen_bond_angstrom": 2.509, "share_of_its_oxygens_on_Si": 0.6, "share_of_its_oxygens_on_Hf": 0.48}}, "Si_O_Si_bridges": 40, "oxygens_on_one_Si": 16, "O_O_bonds": 0}, "structure_from_the_learned_potentials": {"cell_angstrom": [10.5, 10.5, 29.0], "elements": "O O O O O Si Si O Si Si Si Si O O O O O O Si O O O Si O Si Si O Si Si O O O O O O Si O O O O Si O O O O Si Si Si O O O Si Si Si O O O O O O O Si O O O Si O O Si Si O O Hf Hf O Hf Hf O Hf O O O O O Hf O O O O Hf O O Hf Hf Hf Hf Hf O Hf O O Hf Hf O O O O O O O O Hf O O Hf O Hf O O O O O Hf O O Hf O O O O O Hf O O O O Hf O Hf O O O Hf O O O O Sn Sn O O O Sr Sr Sr O O Sr Sr Sr O O", "tags": "111000101010110100111100010011000101110011101011010100111101110001110000212121122211121111122121111122212111222222222221211111122122211121121222111111111111111111", "positions_angstrom": [[7.352, 0.645, 9.653], [1.268, 7.888, 9.601], [9.458, 1.454, 15.251], [3.056, 2.138, 5.25], [9.836, 2.84, 7.543], [6.588, 8.017, 8.5], [9.529, 7.161, 12.077], [6.633, 6.939, 7.296], [2.857, 8.254, 9.365], [5.746, 5.693, 6.808], [5.069, 5.594, 13.38], [9.728, 3.36, 5.988], [9.615, 9.965, 10.449], [7.925, 10.198, 13.939], [7.892, 8.933, 8.345], [6.722, 1.352, 12.046], [4.562, 0.267, 6.417], [6.863, 2.815, 7.483], [6.95, 6.565, 11.131], [1.769, 10.32, 11.339], [10.267, 0.27, 12.98], [6.231, 7.314, 9.881], [1.737, 2.535, 6.084], [1.404, 1.349, 7.16], [3.181, 6.99, 6.663], [0.901, 6.359, 9.914], [0.522, 5.616, 8.492], [4.098, 9.515, 7.284], [9.448, 0.07, 14.373], [4.693, 0.376, 10.521], [2.936, 9.624, 8.436], [5.341, 8.984, 8.173], [10.031, 4.957, 6.114], [0.384, 6.882, 16.031], [1.696, 6.51, 6.262], [0.236, 9.88, 11.679], [3.612, 8.292, 10.773], [0.92, 5.607, 13.083], [3.284, 7.019, 8.298], [5.412, 4.876, 8.169], [6.516, 0.311, 13.342], [0.435, 1.996, 9.598], [7.473, 5.126, 10.745], [1.871, 3.975, 6.852], [5.167, 4.019, 12.888], [6.883, 3.196, 5.888], [0.363, 8.478, 16.432], [3.894, 3.05, 13.218], [3.531, 8.483, 6.161], [0.26, 0.796, 17.862], [0.426, 2.668, 5.128], [2.269, 5.28, 12.321], [5.512, 3.273, 8.283], [0.095, 1.511, 8.115], [10.079, 6.151, 10.833], [8.124, 7.67, 11.476], [2.096, 5.59, 10.714], [10.054, 8.612, 17.867], [6.562, 4.777, 5.759], [0.135, 8.332, 12.191], [5.666, 9.554, 12.818], [8.583, 10.165, 9.196], [9.449, 0.382, 8.018], [4.343, 6.039, 6.083], [8.344, 2.953, 5.28], [6.086, 1.189, 10.541], [5.63, 2.642, 9.784], [3.492, 6.012, 13.097], [0.892, 5.282, 6.954], [4.426, 1.811, 6.041], [4.299, 2.592, 7.464], [5.72, 2.302, 5.193], [7.376, 1.784, 23.442], [0.437, 2.753, 19.763], [2.124, 0.64, 23.861], [0.299, 8.031, 19.811], [3.876, 1.79, 23.442], [5.581, 6.923, 20.078], [9.002, 0.081, 18.527], [2.12, 5.894, 23.869], [0.373, 3.044, 21.863], [9.124, 8.333, 23.811], [7.129, 6.723, 17.946], [9.979, 9.327, 15.308], [3.831, 3.04, 19.696], [5.628, 0.64, 23.865], [4.277, 3.971, 18.0], [0.976, 4.002, 15.373], [4.089, 6.608, 18.022], [7.442, 2.812, 19.703], [9.182, 1.595, 19.874], [0.371, 5.569, 22.055], [3.871, 7.044, 23.439], [2.402, 0.033, 18.01], [9.124, 9.701, 22.333], [5.666, 5.476, 18.617], [7.338, 7.985, 19.686], [5.491, 1.732, 19.68], [0.465, 2.304, 16.342], [9.181, 4.051, 20.189], [9.121, 5.892, 23.872], [0.373, 1.786, 23.442], [5.625, 9.705, 22.336], [4.0, 9.371, 18.577], [5.623, 5.896, 23.869], [2.358, 1.708, 19.215], [9.094, 6.959, 19.922], [2.636, 3.678, 12.323], [7.376, 0.318, 22.044], [5.623, 3.082, 23.816], [9.124, 3.078, 23.825], [2.123, 9.707, 22.333], [2.12, 8.335, 23.805], [0.372, 8.295, 21.852], [7.374, 7.041, 23.441], [0.372, 0.322, 22.047], [9.123, 4.451, 22.35], [7.383, 3.041, 21.863], [5.62, 8.336, 23.811], [2.081, 1.248, 16.136], [3.874, 8.296, 21.853], [5.872, 1.104, 14.614], [3.808, 0.898, 15.073], [1.834, 9.506, 19.916], [3.223, 9.826, 14.021], [5.719, 0.096, 18.533], [7.192, 4.042, 18.157], [7.378, 8.29, 21.855], [3.872, 5.568, 22.056], [6.002, 6.532, 12.467], [3.877, 0.322, 22.049], [5.623, 4.456, 22.347], [2.125, 3.081, 23.817], [5.927, 9.552, 20.245], [7.445, 1.375, 18.024], [3.726, 3.006, 14.821], [0.372, 7.043, 23.439], [5.639, 4.224, 20.265], [3.657, 7.735, 19.644], [9.122, 0.635, 23.863], [9.092, 9.488, 20.192], [7.375, 5.568, 22.055], [2.12, 4.454, 22.345], [3.875, 3.044, 21.86], [1.843, 6.86, 19.607], [1.82, 9.041, 16.747], [2.08, 4.027, 20.256], [3.78, 9.792, 12.109], [10.262, 5.441, 14.722], [0.243, 3.493, 17.934], [5.372, 5.748, 14.947], [7.326, 9.359, 18.083], [3.103, 5.222, 16.261], [9.254, 5.421, 18.105], [6.988, 2.975, 15.984], [9.089, 6.591, 13.532], [4.365, 0.667, 17.024], [2.673, 1.888, 10.37], [7.297, 7.137, 15.426], [9.087, 3.849, 9.857], [3.847, 1.516, 12.752], [8.608, 4.9, 15.654]]}, "structure_after_r2SCAN": {"cell_angstrom": [10.5, 10.5, 29.0], "elements": "O O O O O Si Si O Si Si Si Si O O O O O O Si O O O Si O Si Si O Si Si O O O O O O Si O O O O Si O O O O Si Si Si O O O Si Si Si O O O O O O O Si O O O Si O O Si Si O O Hf Hf O Hf Hf O Hf O O O O O Hf O O O O Hf O O Hf Hf Hf Hf Hf O Hf O O Hf Hf O O O O O O O O Hf O O Hf O Hf O O O O O Hf O O Hf O O O O O Hf O O O O Hf O Hf O O O Hf O O O O Sn Sn O O O Sr Sr Sr O O Sr Sr Sr O O", "tags": "111000101010110100111100010011000101110011101011010100111101110001110000212121122211121111122121111122212111222222222221211111122122211121121222111111111111111111", "positions_angstrom": [[7.343, 0.676, 9.554], [1.216, 7.906, 9.519], [9.228, 1.214, 15.092], [3.056, 2.138, 5.25], [9.836, 2.84, 7.543], [6.588, 8.017, 8.5], [9.485, 7.135, 11.987], [6.633, 6.939, 7.296], [2.812, 8.239, 9.329], [5.746, 5.693, 6.808], [5.075, 5.411, 13.272], [9.728, 3.36, 5.988], [9.576, 9.954, 10.417], [7.872, 9.961, 13.646], [7.892, 8.933, 8.345], [6.669, 1.253, 11.95], [4.562, 0.267, 6.417], [6.863, 2.815, 7.483], [6.923, 6.512, 11.062], [1.741, 10.259, 11.179], [10.272, 0.222, 12.89], [6.176, 7.292, 9.85], [1.737, 2.535, 6.084], [1.404, 1.349, 7.16], [3.181, 6.99, 6.663], [0.888, 6.378, 9.884], [0.522, 5.616, 8.492], [4.098, 9.515, 7.284], [9.342, -0.131, 14.184], [4.698, 0.29, 10.333], [2.936, 9.624, 8.436], [5.341, 8.984, 8.173], [10.031, 4.957, 6.114], [0.319, 6.618, 15.766], [1.696, 6.51, 6.262], [0.232, 9.836, 11.595], [3.56, 8.196, 10.724], [0.903, 5.463, 12.928], [3.284, 7.019, 8.298], [5.412, 4.876, 8.169], [6.46, 0.119, 13.16], [0.44, 1.99, 9.59], [7.444, 5.088, 10.614], [1.871, 3.975, 6.852], [5.16, 3.864, 12.687], [6.883, 3.196, 5.888], [0.264, 8.218, 16.129], [3.862, 2.919, 12.989], [3.531, 8.483, 6.161], [0.128, 0.534, 17.575], [0.426, 2.668, 5.128], [2.269, 5.182, 12.194], [5.512, 3.273, 8.283], [0.095, 1.511, 8.115], [10.054, 6.138, 10.759], [8.088, 7.637, 11.369], [2.113, 5.619, 10.62], [9.93, 8.343, 17.533], [6.562, 4.777, 5.759], [0.11, 8.286, 12.1], [5.625, 9.398, 12.554], [8.566, 10.171, 9.172], [9.449, 0.382, 8.018], [4.343, 6.039, 6.083], [8.344, 2.953, 5.28], [6.055, 1.14, 10.444], [5.587, 2.623, 9.767], [3.497, 5.848, 13.011], [0.892, 5.282, 6.954], [4.426, 1.811, 6.041], [4.299, 2.592, 7.464], [5.72, 2.302, 5.193], [7.214, 1.441, 23.078], [0.29, 2.409, 19.431], [1.961, 0.298, 23.498], [0.155, 7.708, 19.466], [3.714, 1.448, 23.078], [5.432, 6.591, 19.735], [8.852, -0.216, 18.176], [1.958, 5.551, 23.506], [0.211, 2.701, 21.499], [8.961, 7.991, 23.447], [7.004, 6.407, 17.636], [9.85, 9.068, 15.03], [3.683, 2.733, 19.353], [5.466, 0.298, 23.501], [4.124, 3.671, 17.648], [0.824, 3.691, 15.005], [3.975, 6.341, 17.662], [7.28, 2.485, 19.362], [9.019, 1.267, 19.537], [0.209, 5.227, 21.691], [3.709, 6.701, 23.076], [2.27, -0.268, 17.734], [8.962, 9.359, 21.969], [5.518, 5.166, 18.27], [7.197, 7.668, 19.343], [5.329, 1.41, 19.338], [0.317, 2.05, 16.063], [9.022, 3.715, 19.831], [8.959, 5.549, 23.508], [0.21, 1.444, 23.079], [5.463, 9.362, 21.973], [3.863, 9.059, 18.228], [5.461, 5.554, 23.505], [2.212, 1.394, 18.905], [8.961, 6.647, 19.574], [2.636, 3.582, 12.077], [7.214, -0.024, 21.68], [5.461, 2.74, 23.453], [8.962, 2.736, 23.461], [1.96, 9.365, 21.969], [1.958, 7.992, 23.441], [0.21, 7.953, 21.488], [7.212, 6.698, 23.078], [0.21, -0.02, 21.683], [8.961, 4.108, 21.986], [7.221, 2.699, 21.5], [5.457, 7.994, 23.447], [1.948, 1.046, 15.838], [3.712, 7.953, 21.489], [5.788, 0.858, 14.432], [3.692, 0.758, 14.875], [1.693, 9.19, 19.572], [3.161, 9.676, 13.825], [5.588, -0.215, 18.198], [7.046, 3.738, 17.826], [7.216, 7.948, 21.491], [3.71, 5.226, 21.692], [6.008, 6.405, 12.411], [3.715, -0.021, 21.685], [5.461, 4.114, 21.983], [1.963, 2.739, 23.453], [5.778, 9.214, 19.874], [7.288, 1.067, 17.697], [3.666, 2.856, 14.581], [0.209, 6.7, 23.075], [5.479, 3.9, 19.9], [3.522, 7.428, 19.297], [8.96, 0.293, 23.499], [8.917, 9.164, 19.822], [7.213, 5.225, 21.692], [1.958, 4.112, 21.982], [3.713, 2.701, 21.496], [1.7, 6.557, 19.19], [1.711, 8.813, 16.384], [1.922, 3.707, 19.894], [3.744, 9.738, 11.955], [10.16, 5.204, 14.487], [0.151, 3.238, 17.62], [5.382, 5.471, 14.833], [7.184, 9.031, 17.686], [2.908, 4.989, 16.034], [9.108, 5.088, 17.819], [6.859, 2.802, 15.659], [9.043, 6.466, 13.375], [4.212, 0.41, 16.756], [2.72, 1.796, 10.153], [7.208, 7.02, 15.314], [9.172, 3.834, 9.942], [3.792, 1.397, 12.496], [8.502, 4.654, 15.364]]}, "run_times": ["melt and quench of 2 cells with the learned potential PET-MAD, 64 runs (162 atoms): 2,131 to 4,715 s each on 4 vCPUs (AMD EPYC, Intel Xeon).", "r²SCAN relaxation, 127 runs (162 atoms): 116 to 2,075 s each on 16 vCPUs (AMD EPYC, Intel Xeon).", "HSE06 single point, 3 runs (162 atoms): 518 to 958 s each on 16 vCPUs (AMD EPYC)."]}